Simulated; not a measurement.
{"formula": "YScAu", "space_group": "P-62m", "property": "plasma frequency and Fermi velocity", "method": {"name": "r²SCAN", "program": "The DFT code and BoltzTraP2 26.3.1", "known_error": "In our tests on 28 metals, its plasma frequencies missed the measured ones by 13% in the median and were mostly too high, most of all in the magnets Fe and FeSn, at 1.7 and 2.6 times the measured."}, "notes": ["BoltzTraP2 interpolated the bands from 96 irreducible k-points. The sums over the Fermi surface are at 300 K, without spin–orbit coupling. The plasma frequency is Drude's, unscreened. All electrons are taken to have one mean free path λ, which isn't calculated. Correlations that make electrons heavier are left out."], "caution": "The crystal's structure or ground state is in some doubt; see the notes after the results.", "values": {"plasma_frequency_eV": 1.87, "rms_fermi_velocity_1e5_m_per_s": 2.33, "resistivity_times_mean_free_path_1e-16_ohm_m2": 35.4, "lowest_plasma_frequency_eV": 1.54, "highest_plasma_frequency_eV": 2.01, "resistivity_times_mean_free_path_along_best_axis_1e-16_ohm_m2": 30.7, "resistivity_times_mean_free_path_along_worst_axis_1e-16_ohm_m2": 51.1}, "structure": {"cell": {"a": 7.199, "c": 4.786}, "sites": [["Y", "3f", 0.4089, 0, 0], ["Sc", "3g", 0.7428, 0, 0.5], ["Au", "1a", 0, 0, 0], ["Au", "2d", "1/3", "2/3", 0.5]], "relaxed_in": "r²SCAN", "starting_structure": "a calculated one from the Alexandria database"}, "ground_state": {"method": "r²SCAN", "program": "dft", "energy_above_hull_meV_per_atom": 23, "magnetic_order": "none"}, "notes_on_the_results": {"notes": ["The plasma frequency is 2.01 eV in the ab plane and 1.54 along c, with a root mean square of 1.87. On their own k-mesh, these sums have 0.59 states per eV and atom at the Fermi level.", "The resistivity times λ is 30.7 × 10⁻¹⁶ Ω m² in the ab plane and 51.1 along c, with a harmonic mean of 35.4.", "The remaining notes are on the crystal's structure and ground state.", "The crystal lies 23 meV per atom above another structure of this formula, one built by analogy with a form of CeAuZn, in space group Pnma."]}, "run_times": {"this_property": ["r²SCAN single point with band energies (9 atoms, 288 k-points, bands at 48 k-points): 24 s on 4 vCPUs (AMD EPYC).", "r²SCAN single point with band energies, 2 runs (9 atoms, 288 k-points): 11 s (bands at 96 k-points) and 15 s (bands at 320 k-points) on 16 vCPUs (AMD EPYC).", "BoltzTraP2, band interpolation and Boltzmann transport, 2 runs (9 atoms, 7 bands): 4 s (48 irreducible k-points) and 4 s (96 irreducible k-points) on 4 vCPUs (Intel Xeon).", "Together these used 9.1 vCPU-minutes."]}}